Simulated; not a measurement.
{"formula": "MgFe2F6", "space_group": "Pnnm", "property": "altermagnetism and spin splitting", "method": {"name": "r²SCAN+U (U = 2.5 eV on Fe)", "program": "dft", "known_error": "Its classing of a given order agreed with a second analysis for all 137 antiferromagnets in our tests, and r²SCAN overstated the largest splitting by 40% in the one metal that we set against photoemission (Yang et al., arXiv:2405.12575)."}, "notes": ["These values belong to the calculated collinear order, which may well not be the real one, and another order would have others.", "The remaining notes are on the crystal's structure and ground state.", "In our tests on five chlorides and bromides, the gap in r²SCAN with a U was up to 1.5 eV too narrow. We have tested no fluoride, whose gap may be several eV too narrow.", "r²SCAN+U can choose the wrong magnetic order, or give one to a crystal that really has none."], "caution": "Some of these results are doubtful; see the notes after them.", "structure": {"cell": {"a": 4.854, "b": 5.401, "c": 8.574}, "sites": [["Mg", "2a", 0, 0, 0], ["Fe", "4f", 0, 0.5, 0.1882], ["F", "4g", 0.1958, 0.32, 0], ["F", "8h", 0.2223, 0.8417, 0.168]], "relaxed_in": "r²SCAN+U (U = 2.5 eV on Fe)", "starting_structure": "a calculated one from the Alexandria database"}, "values": {"is_altermagnet": true, "largest_spin_moment_within_a_sphere_μB": 3.46, "wave_type": "d", "mean_splitting_in_the_top_1_eV_of_filled_states_eV": 0.01, "mean_splitting_in_the_bottom_1_eV_of_empty_states_eV": 0.007, "largest_splitting_in_those_filled_states_eV": 0.029, "is_clearly_below_other_sorts_of_order": false, "best_other_order_less_best_altermagnet_meV_per_magnetic_atom": 0.1}, "ground_state": {"method": "r²SCAN+U", "program": "dft", "energy_above_hull_meV_per_atom": 55, "magnetic_order": "antiferromagnetic"}, "notes_on_the_results": {"notes": ["In the calculated order, spins are parallel out to 3.23 Å, and opposed in all of the Fe–Fe pairs at 3.78 Å and in none at 4.85 Å. The real crystal's pattern can be another.", "It is an altermagnet, of d-wave type. No translation or inversion takes one spin's atoms to the other's, but a twofold screw rotation does. So the two spins' bands are split, with a sign that changes across two surfaces through Γ. Of the orders that were searched, the best that isn't an altermagnet lies within 0.5 meV per Fe of it, which is too close to rank. That compares the best order of each sort on the structure and k-points of the search's rougher runs, and so leaves out what each gains by relaxing. An order that alternates from cell to cell is no altermagnet. For each of the 7 distinct ways to double the cell, the one that is most like this order was also run, with no atom moved from this order's own relaxed structure. The lowest of those, which alternates across the (001) planes, lies within 0.5 meV per Fe of it, which is too close to rank. The energy that is given for the best other order counts the lowest of the doubled cells too.", "The splittings leave out spin–orbit coupling, and are between each band and the same band of the other spin at its k-point. A mean splitting is over a mesh of 1,009 k-points that is skewed to keep off the planes where symmetry allows no splitting. The largest splitting found in the top 1 eV of the filled states is 0.029 eV, between −0.06 and −0.03 eV from the valence top, at a point near k = (0.29, 0.25, 0.5). Bands are paired in order of energy, which understates a splitting where they cross. Here k is in the reciprocal axes of the conventional cell."]}, "run_times": {"this_property": ["r²SCAN+U single point with band energies, 2 runs (18 atoms, 180 k-points, bands at 252 k-points, spin-polarised): 34 to 37 s each on 16 vCPUs (AMD EPYC).", "r²SCAN+U single point, 8 runs (spin-polarised): from 15 s (18 atoms, 128 k-points) to 37 s (36 atoms, 64 k-points) on 16 vCPUs (AMD EPYC), summing to 3.5 min.", "Together these used 75 vCPU-minutes."]}}